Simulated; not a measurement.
{"formula": "Pb4FeSb6S14", "space_group": "P2_1/c", "property": "relaxed structure and ground state", "method": {"name": "HSEsol", "program": "dft", "in_general": "The crystal is relaxed with density functional theory in a plane-wave PAW code, using HSEsol, a hybrid of PBEsol with a quarter of exact exchange at short range, with spin. DFT starts from a learned potential's guess (PET-MAD or PET-OMat) where that lies near the starting structure, and from the starting structure too where the guess goes far. A few collinear magnetic orders are tried wherever a moment survives, and the relaxation keeps the starting symmetry unless such an order lowers it. All this is at 0 K, for perfectly ordered crystals, without zero-point energy, spin–orbit coupling, a Hubbard U or long-range dispersion forces. Here r²SCAN relaxes each crystal first and searches its magnetic orders. HSEsol then relaxes it again on a coarser k-mesh, and its energy is corrected to the usual mesh by the change that r²SCAN shows between the two. In HSE06, where we tested it, that leaves an error of about 2 meV per atom in an insulator, and up to 20 in a metal. Where both functionals give a crystal no moments and a gap of over 0.15 eV, and r²SCAN shows that the coarser mesh displaces its structure, that is corrected in the same way.", "caveats": ["Spin–orbit coupling, which is left out, may narrow this gap. In our tests on 186 insulators with lead, pooled over methods from PBE and r²SCAN to hybrids and G₀W₀, it took 0.3 eV off the gap in the median, and up to 1.4.", "HSEsol keeps HSE06's screening length, which HSE06's authors chose partly by its agreement with 13 solids' measured band gaps, and this crystal may have been among them."]}, "values": {"volume_Å3_per_atom": 23.66, "density_g_per_cm3": 5.79, "formation_energy_eV_per_atom": -0.42, "band_gap_eV": 1.67, "least_direct_gap_eV": 1.82, "magnetic_order": "antiferromagnetic", "net_spin_moment_μB_per_formula_unit": 0.0, "largest_atomic_spin_moment_μB": 3.45}, "structure": {"cell": {"a": 3.996, "b": 19.027, "c": 15.565, "beta": 91.77}, "sites": [["Pb", "4e", 0.0335, 0.1388, 0.1813], ["Pb", "4e", 0.0603, 0.2406, 0.4245], ["Fe", "2a", 0, 0, 0], ["Sb", "4e", 0.3848, 0.6591, 0.8705], ["Sb", "4e", 0.3732, 0.5509, 0.1028], ["Sb", "4e", 0.4018, 0.0605, 0.8172], ["S", "4e", 0.0162, 0.6042, 0.5828], ["S", "4e", 0.0281, 0.0069, 0.2847], ["S", "4e", 0.0521, 0.1025, 0.5016], ["S", "4e", 0.0895, 0.2016, 0.7212], ["S", "4e", 0.4269, 0.7308, 0.4489], ["S", "4e", 0.448, 0.6602, 0.1837], ["S", "4e", 0.477, 0.5446, 0.4053]], "relaxed_in": "HSEsol", "starting_structure": "a measured one from the Crystallography Open Database", "before_relaxation": {"space_group": "P2_1/c", "cell": {"a": 4.024, "b": 19.074, "c": 15.737, "beta": 91.89}, "sites": [["Pb", "4e", 0.0362, 0.1406, 0.1823], ["Pb", "4e", 0.0585, 0.2398, 0.4253], ["Fe", "2a", 0, 0, 0], ["Sb", "4e", 0.3814, 0.6591, 0.87], ["Sb", "4e", 0.3819, 0.5488, 0.1042], ["Sb", "4e", 0.4109, 0.0633, 0.8198], ["S", "4e", 0.0126, 0.6063, 0.5812], ["S", "4e", 0.031, 0.0038, 0.2859], ["S", "4e", 0.0452, 0.1021, 0.503], ["S", "4e", 0.077, 0.2036, 0.7243], ["S", "4e", 0.4301, 0.7309, 0.4479], ["S", "4e", 0.4492, 0.6591, 0.1826], ["S", "4e", 0.4767, 0.5437, 0.4042]]}}, "measured": ["Measured at an unlisted temperature: a = 4.024 Å, b = 19.074 Å, c = 15.737 Å and β = 91.89° (Léone et al., Solid State Sciences, 2003; COD 9012800). The relaxed volume is 2.0% smaller. In the measured cell, the relaxed fractional coordinates put every atom within 0.09 Å of its measured place."], "notes_on_the_results": {"notes": ["Relaxed Pb₄FeSb₆S₁₄: space group P2_1/c, 50 atoms in the primitive cell, 23.66 Å³ per atom, 5.79 g/cm³", "Neighbours: Pb1 has 8 S at 2.92 to 3.48 Å [1 more S at 4.16 Å]. Pb2 has 7 S at 2.85 to 3.36 Å. Fe has 6 S (2 at 2.37, 2 at 2.59 and 2 at 2.66 Å) [FeS₆ octahedron, uneven bonds, angles 81 to 99°]. Sb1 has 5 S at 2.43 to 3.15 Å [SbS₅ square pyramid; 1 more S at 3.70 Å]. Sb2 has 5 S (3 at 2.44 to 2.55 and 2 at 3.02 to 3.04 Å) [1 more S at 3.54 Å]. Sb3 has 6 S at 2.44 to 3.30 Å. S1 has 1 Fe at 2.37 Å, 2 Sb at 2.46 and 2.88 Å and 1 Pb at 2.97 Å. S2 has 4 Sb (2 at 2.55 to 2.63 and 2 at 3.04 to 3.09 Å, the nearest two 99° apart) and 1 Pb at 2.98 Å. S3 has 4 Sb (1 at 2.51 and 3 at 2.90 to 3.15 Å) and 1 Pb at 2.89 Å. S4 has 3 Sb (1 at 2.47, 1 at 2.70 and 1 at 3.30 Å, the nearest two 101° apart) and 2 Pb at 3.11 and 3.36 Å. S5 has 1 Sb at 2.43 Å and 4 Pb (2 at 2.85 to 2.86 and 2 at 3.21 to 3.48 Å). S6 has 1 Sb at 2.44 Å and 4 Pb at 2.92 to 3.04 Å. S7 has 1 Sb at 2.44 Å, 2 Fe at 2.59 and 2.66 Å and 2 Pb at 3.00 Å. The shortest Fe–Sb distance is 3.50 Å, Sb–Sb 3.60 Å, Pb–Fe 3.86 Å, Pb–Pb 4.00 Å and Fe–Fe 4.00 Å.", "DFT ends in this structure both from the starting structure and from a learned potential's guess. Those two relaxations were in r²SCAN, from whose result HSEsol went on.", "Formation energy: −0.420 eV per atom, from fcc Pb (space group Fm-3m), ferromagnetic bcc Fe (space group Im-3m), rhombohedral Sb (space group R-3m) and orthorhombic S₈ (space group Fddd).", "Magnetism: antiferromagnetic, with no net moment. Spins are parallel out to 11.99 Å, and opposed in all of the Fe–Fe pairs at 12.29 Å and in all at 12.85 Å. The spins form alternating (010) layers, 9.5 Å apart. The moments within atomic spheres, whose radii are about 0.4 of each atom's shortest bond and so grow with it, are Fe ±3.45, S7 ±0.04 μB. r²SCAN searched the magnetic orders from three collinear starts, and its best with opposed spins was then relaxed in HSEsol, as were parallel spins. In HSEsol it lies 1.5 meV per Fe below them. In r²SCAN itself, the best order with opposed spins lies 0.6 meV per Fe below parallel spins.", "r²SCAN had relaxed the crystal to 25.02 Å³ per atom.", "Band gap (HSEsol): 1.67 eV, indirect, from a point near k = (0.4, 0, 0.4) to Γ. The least direct gap is 1.82 eV, at Γ. Spin–orbit coupling, which is left out, may narrow this gap. In our tests on 186 insulators with lead, pooled over methods from PBE and r²SCAN to hybrids and G₀W₀, it took 0.3 eV off the gap in the median, and up to 1.4. On this structure r²SCAN's gap is 0.58 eV, from a point near k = (0.28, 0.25, −0.28) to Γ, and its least direct gap is 0.88 eV. Here k is in the reciprocal axes of the conventional cell."]}, "run_times": {"this_calculation": ["The learned potential PET-OMat, first guess at the structure, which DFT may not use (50 atoms): 16 s on 4 vCPUs (AMD EPYC).", "r²SCAN single point, 11 runs (50 atoms): from 12 s (10 k-points, light settings) to 5.2 min (40 k-points, spin-polarised) on 16 vCPUs, summing to 16 min.", "r²SCAN relaxation, 4 runs (50 atoms, spin-polarised): from 84 s (40 k-points, 2 steps) to 5.5 min (16 k-points, 11 steps) on 16 vCPUs, summing to 13 min.", "HSEsol single point, 4 runs (50 atoms, 4 k-points, spin-polarised): 21 to 36 min each on 32 vCPUs (AMD EPYC), summing to 2.0 h.", "PBEsol+U single point, 2 runs (50 atoms, 4 k-points, spin-polarised): 12 to 16 s each on 16 vCPUs (AMD EPYC).", "PBEsol+U single point, 2 runs (50 atoms, 4 k-points, spin-polarised): 2.6 to 4.7 min each on 4 vCPUs (Intel Xeon).", "PBEsol+U search for the lowest filling of the orbitals (50 atoms, 4 k-points, spin-polarised, light settings): 78 s on 16 vCPUs (AMD EPYC).", "PBEsol+U search for the lowest filling of the orbitals (50 atoms, 4 k-points, spin-polarised, light settings): 14 min on 4 vCPUs (Intel Xeon).", "HSEsol relaxation, 2 runs (50 atoms, 4 k-points, spin-polarised, 11 steps): 7.3 to 8.3 h each on 32 vCPUs.", "r²SCAN single point with band energies, 2 runs (50 atoms, 40 k-points, spin-polarised): 2.5 min (bands at 37 k-points) and 3.8 min (bands at 87 k-points) on 16 vCPUs (AMD EPYC).", "HSEsol single point with band energies (50 atoms, 5 k-points, bands at 3 k-points, spin-polarised): 37 min on 32 vCPUs (AMD EPYC).", "Together these used 592 vCPU-hours."]}}